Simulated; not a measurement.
{"formula": "NbFeCo", "space_group": "Imma", "property": "relaxed structure and formation energy", "method": {"name": "r²SCAN", "program": "dft", "known_error": "On magnetic metals in our tests, it missed measured formation enthalpies by 0.08 eV per atom and volumes by 2% on average. Its competing phases and elements may have used any of our builds. Put on one zero, their energies agreed within 0.13 meV per atom in nine of ten, but about one magnetic run in fifty ended in another state."}, "notes": ["A learned potential took the relaxation's first steps, and DFT finished it. No distortion of lower symmetry was looked for, except any that an order of spins or orbitals brings, so the crystal may be unstable against one.", "The hull is built from a list of measured and predicted phases of these elements, in the same method. Most of those were relaxed by a learned potential and then loosely by DFT, which in a few left the potential's cell as it was.", "In our tests the cohesive energies of 22 transition metals missed by 0.4 eV per atom on average, and a compound carries its elements' errors in proportion.", "The states at the Fermi level are averaged over about 0.1 eV.", "The formation energy is relative to bcc Nb, ferromagnetic bcc Fe and ferromagnetic fcc Co (lower in r²SCAN than its usual form).", "Our list of phases has no other structure of this formula, so none was compared.", "r²SCAN puts the magnetic metals Cr, Fe and Co too low in energy beside many of their compounds, so one that has been made can seem unstable, most of all where that element is among its competing phases. In our tests, the formation energies of CoSb, Co₂P, Zr₂Co, HfCo₂, FeGe, FeSi and Cr₃Si lay about 0.1 to 0.2 eV per atom above measured ones, but those of Pt's alloys with Cr or Fe (CrPt₃, FePt, FePt₃ and Fe₃Pt) lay about as far below.", "r²SCAN can give a metal moments that are too large, or that the real one lacks, and can choose the wrong order."], "values": {"formation_energy_eV_per_atom": -0.053, "energy_above_hull_meV_per_atom": 93, "cohesive_energy_eV_per_atom": 5.33, "band_gap_eV": 0.0, "states_at_fermi_level_per_eV_per_atom": 0.82, "unenhanced_sommerfeld_coefficient_mJ_per_K2_per_mol_of_atoms": 1.93, "density_g_per_cm3": 8.54, "volume_Å3_per_atom": 13.46, "magnetic_order": "ferromagnetic", "kind_of_order_is_decided_in_this_method": true, "net_moment_μB_per_formula_unit": 4.37, "dimensions_of_bonding": 3, "is_polar": false, "nearest_neighbours_Å": {"Fe–Co": 2.41, "Nb–Co": 2.78}, "neighbours": {"Nb": "6 Co (2 at 2.78 and 4 at 2.87 Å), 6 Fe (2 at 2.83 and 4 at 2.86 Å) and 4 Nb (2 at 2.94 and 2 at 3.01 Å)", "Fe": "4 Co at 2.41 Å, 2 Fe at 2.44 Å and 6 Nb (2 at 2.83 and 4 at 2.86 Å) [icosahedron]", "Co": "4 Fe at 2.41 Å, 2 Co at 2.46 Å and 6 Nb (2 at 2.78 and 4 at 2.87 Å) [icosahedron]"}, "lowest_mixture_of_other_formulas": [{"formula": "FeCo", "space_group": "Pm-3m", "share_of_atoms": 0.667, "formation_energy_eV_per_atom": -0.219, "structure_is_from": "the Materials Project"}, {"formula": "Nb", "share_of_atoms": 0.333}], "energy_above_that_mixture_meV_per_atom": 93}, "structure": {"cell": {"a": 4.889, "b": 4.918, "c": 6.72}, "sites": [["Nb", "4e", 0, 0.25, 0.6291], ["Fe", "4c", 0.25, 0.25, 0.25], ["Co", "4a", 0, 0, 0]], "relaxed_in": "r²SCAN", "before_relaxation": {"source": "a calculated one from the Alexandria database", "space_group": "Imma", "cell": {"a": 4.745, "b": 4.854, "c": 6.771}, "sites": [["Nb", "4e", 0, 0.25, 0.6227], ["Fe", "4c", 0.25, 0.25, 0.25], ["Co", "4a", 0, 0, 0]]}}, "notes_on_the_results": {"notes": ["The relaxed crystal is itself among the listed phases, one from Alexandria."]}, "run_times": {"relaxation_and_ground_state": ["The learned potential PET-OMat, first guess at the structure, which DFT may not use (6 atoms): 10 s on 4 vCPUs (AMD EPYC).", "r²SCAN single point, 11 runs: from 10 s (6 atoms, 8×8×8 k-mesh, light settings) to 89 s (12 atoms, 256 k-points, spin-polarised, light settings) on 4 vCPUs (AMD EPYC), summing to 6.7 min.", "r²SCAN single point, 5 runs (spin-polarised): from 13 s (6 atoms, 8×8×8 k-mesh, light settings) to 36 s (12 atoms, 256 k-points, light settings) on 16 vCPUs (AMD EPYC), summing to 1.9 min.", "r²SCAN relaxation, 4 runs (spin-polarised): from 16 s (6 atoms, 8×8×8 k-mesh, 6 steps) to 58 s (12 atoms, 256 k-points, 7 steps) on 16 vCPUs (AMD EPYC), summing to 2.4 min.", "r²SCAN single point with band energies (6 atoms, 10×10×10 k-mesh, bands at 433 k-points, spin-polarised): 23 s on 16 vCPUs (AMD EPYC).", "Together these used 1.7 vCPU-hours."]}}